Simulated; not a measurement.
{"formula": "MoNi5", "space_group": "P-62m", "property": "optical response and colour of a metal", "method": {"name": "r²SCAN", "program": "dft", "known_error": "In our tests on 21 metals, its reflectance near 633 nm missed the measured one by 4 percentage points in the median, but by 19 to 28 in copper, TiN and AuAl₂, and in an earlier test by 38 in VN."}, "notes": ["The spectrum is that of independent particles, without local fields or spin–orbit coupling. The free electrons' damping isn't calculated, but taken as 0.1 eV. The transitions between bands are smeared by 0.1 eV, and their lifetimes, which would smooth peaks and dips, are left out.", "A reflectance is a flat surface's at normal incidence, and the colour is that of its mirror reflection in daylight. They and ε are means over polarisations. The film is free-standing and has that mean ε, and the sunlight is AM1.5G. The sphere is far smaller than the wavelength, and a value for a range is a mean over photon energy. The dip is the lowest clear local minimum from 390 to 750 nm, and its place is only rough.", "These are the figures of the magnetic order that is given, and can change much with that order. The plasma energy and colour can be far off if the moments are false.", "The lowest plasmon is taken as the first energy at which ε₁ rises through zero with an ε₂ under 2, or under 5 if that zero is sharp."], "caution": "The crystal's structure or ground state is in some doubt; see the notes after the results.", "structure": {"cell": {"a": 4.36, "c": 4.076}, "sites": [["Mo", "1a", 0, 0, 0], ["Ni", "2c", "1/3", "2/3", 0], ["Ni", "3g", 0.3435, 0, 0.5]], "relaxed_in": "r²SCAN", "starting_structure": "a calculated one from the Alexandria database"}, "values": {"unscreened_plasma_energy_of_free_electrons_eV": 3.19, "least_unscreened_plasma_energy_over_polarisations_eV": 3.08, "polarisation_of_plasmon_and_onset": "none, as they are those of the mean ε", "lowest_plasmon_eV": null, "interband_onset_eV": null, "reflectance_percent": {"450 nm": 69, "550 nm": 64, "633 nm": 60, "650 nm": 60}, "permittivity_at_633_nm": {"ε1": 4.5, "ε2": 34}, "dip_in_reflectance": {"wavelength_nm": 670, "reflectance_percent": 59}, "interband_ε2": {"0.5 eV": 114, "0.75 eV": 83, "1 eV": 57, "1.25 eV": 46, "1.5 eV": 36, "2 eV": 34, "3 eV": 20, "5 eV": 6.7}, "colour_CIELAB": {"L*": 84, "a*": -1, "b*": -4, "C*": 4}, "sunlight_absorbed_by_an_opaque_piece_percent": 34, "daylight_through_a_10_nm_film_percent": 11, "width_of_hyperbolic_range_eV": 0.0, "absorption_of_a_small_sphere_in_water_um2_per_um3": {"400 to 700 nm": 8.4, "700 to 1350 nm": 3.5}, "mean_interband_ε2_from_800_to_2500_nm": 64}, "ground_state": {"method": "r²SCAN", "program": "dft", "energy_above_hull_meV_per_atom": 44, "magnetic_order": "ferromagnetic", "kind_of_order_is_decided_in_this_method": false}, "notes_on_the_results": {"notes": ["The free electrons' plasma energy is 3.19 eV (3.1 across c and 3.4 along c). The mean ε₁ first rises through zero at 1.71 eV, but with an ε₂ of 31 that is too damped to count as a plasmon. The mean ε has no plasmon up to 24 eV.", "Up to 8 eV, the mean ε₂ of the transitions between bands has a local peak of 4.7 at 7.1 eV. It is already over 1 at 0.3 eV, the lowest energy that is looked at, so no onset is given.", "The absorption of a small sphere of it in water has no strong, clear peak between 0.5 and 5 eV, but rises to 71 μm² per μm³ by 5 eV. The sphere's plasmon needs ε₁ near −3.5 and a small ε₂.", "From 1.98 eV to 2.31 eV, ε₁ is negative for one polarisation and positive for another, and that is the widest of several such stretches. But to count as hyperbolic it has to be larger in size than ε₂ in both, and no such range is 0.05 eV wide. Within that stretch it comes nearest at 2.15 eV, where ε is 5.4 + 38i across c and −4.7 + 32i along c.", "The remaining notes are on the crystal's structure and ground state.", "The magnetic order is undecided, since the lowest states are too close to rank with confidence. DFT often gives a metal weak moments that the real one lacks, so this one's may not be real."]}, "run_times": {"this_property": ["r²SCAN single point with independent-particle optics (6 atoms, 12×12×12 k-mesh, 53 empty bands, spin-polarised): 50 min on 4 vCPUs (AMD EPYC)."]}}